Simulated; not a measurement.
{"formula": "Cu2Cr3TaS8", "space_group": "Pm", "property": "orbital make-up of the electronic states", "method": {"name": "r²SCAN, with Löwdin's projections of the states", "program": "our DFT code", "known_error": "In our tests on 61 crystals, our DFT code and VASP agreed within 0.05 eV on a centre and 1 point on a share nine times in ten, but another choice of orbitals often changes a share by 10 to 60% of itself, and typically moves a centre by 0.1 eV, or by 0.3 for an early metal's d and 0.7 for a metal's p."}, "notes": ["Our DFT code projects the states on free atoms' orbitals, made orthogonal by Löwdin's method, and our own script averages over energy, so counts and shares are approximate.", "A shell's centre is the mean energy of the middle 80% of its filled states, over all its element's atoms, and its marks are the means around their 10% and 90% points. Its count includes its share of the bonds, so a formally empty shell has one too.", "Energies are from the Fermi level, and states are counted down to −12 eV, or −17 for Cr 3d, Ta 5d and S 3p. A shell may have gaps between its marks, so its centre is a mean and needn't be a level. Weight in a distant band can pull a mark far out, and the centre too.", "Densities of states are of both spins, and are converged to about 5%, except beside narrow peaks and in dips. Those at the Fermi level are averaged over about 0.1 eV, so beside a steep edge they take in its tail.", "The rest of the states lies in shells that aren't named, such as most elements' outer s, or in no orbital, as between the atoms. Most metals' empty p shells aren't projected on, so their neighbours' counts and shares take in part of that weight.", "These states are calculated without spin–orbit coupling, which would split Ta 5d.", "The remaining notes are on the crystal's structure and ground state.", "Without a U, r²SCAN can turn an insulating sulfide or selenide with moments into a metal, as r²SCAN did GaV₄S₈ in our tests, though most such metals had no gap in HSE06 either.", "r²SCAN can give a metal moments that are too large, or that the real one lacks, and can choose the wrong order."], "caution": "The crystal's structure or ground state is in some doubt; see the notes after the results.", "structure": {"cell": {"a": 5.947, "b": 3.453, "c": 12.438, "beta": 100.42}, "sites": [["Cu", "1a", 0, 0, 0], ["Cu", "1b", 0.37, 0.5, 0.5828], ["Cr", "1a", 0.428, 0, 0.2952], ["Cr", "1a", 0.9519, 0, 0.7825], ["Cr", "1b", 0.4175, 0.5, 0.8015], ["Ta", "1b", 0.8943, 0.5, 0.2916], ["S", "1a", 0.0513, 0, 0.1802], ["S", "1a", 0.309, 0, 0.9102], ["S", "1a", 0.5602, 0, 0.6859], ["S", "1a", 0.7943, 0, 0.4144], ["S", "1b", 0.0601, 0.5, 0.674], ["S", "1b", 0.2993, 0.5, 0.4024], ["S", "1b", 0.5368, 0.5, 0.1762], ["S", "1b", 0.8084, 0.5, 0.8989]], "relaxed_in": "r²SCAN", "starting_structure": "a calculated one from the Alexandria database"}, "values": {"filled_shells": {"Cu 3d": {"electrons_per_atom": 9.7, "centre_eV": -2.27, "lower_mark_eV": -4.2, "upper_mark_eV": -1.0}, "Cr 3d": {"electrons_per_atom": 4.8, "centre_eV": -2.65, "lower_mark_eV": -6.0, "upper_mark_eV": -0.9}, "Ta 5d": {"electrons_per_atom": 3.6, "centre_eV": null, "lower_mark_eV": null, "upper_mark_eV": -1.2}, "S 3p": {"electrons_per_atom": 4.6, "centre_eV": -3.85, "lower_mark_eV": -5.9, "upper_mark_eV": -1.3}}, "states_at_the_fermi_level_per_eV_per_atom": 0.17, "mean_states_per_eV_per_atom_in_ranges_from_the_fermi_level": {"−1.5 to 0 eV": 0.63, "−0.3 to 0 eV": 0.23, "0 to 0.3 eV": 0.23, "0 to 1.5 eV": 0.31}, "shares_at_the_fermi_level_percent": {"S 3p": 51, "Cu 3d": 19, "Ta 5d": 13, "Cr 3d": 13, "the rest": 4}, "states_at_the_fermi_level_per_eV_per_atom_of_its_element": {"Cu 3d": 0.23, "Cr 3d": 0.1, "Ta 5d": 0.33, "S 3p": 0.16}}, "ground_state": {"method": "r²SCAN", "program": "our DFT code", "energy_above_hull_meV_per_atom": 82, "magnetic_order": "antiferromagnetic", "kind_of_order_is_decided_in_this_method": false}, "notes_on_the_results": {"notes": ["Part of Ta 5d lies far down, among the s bands, which pull its lower mark down to −11.1 eV, and can pull its centre too, which comes out at −4.70 eV, so neither is given as a value.", "Within 1.5 eV of the Fermi level the density of states, per eV and atom and averaged over about 0.1 eV, is highest (1.05) at −1.30 eV. Within 1.5 eV of the Fermi level it is lowest (0.16) at +0.05 eV.", "The remaining notes are on the crystal's structure and ground state.", "The crystal lies 82 meV per atom above another structure of this formula, one from the Materials Project in space group Pmna.", "The magnetic order is undecided, since the lowest states are too close to rank with confidence.", "Against the structure on which the magnetic orders were first compared, the lowest one's relaxation strains the crystal by up to 1.2% and shifts atoms by up to 0.07 Å."]}, "run_times": {"this_property": ["Our DFT code, r²SCAN single point with density of states (28 atoms, 90 k-points, 684-point k-mesh for the density of states, spin-polarised): 28 min on 16 vCPUs (Intel Xeon)."]}}